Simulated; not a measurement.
{"formula": "YMgSb2", "space_group": "P4/nmm", "property": "plasma frequency and Fermi velocity", "method": {"name": "r²SCAN+rVV10", "program": "The DFT code and BoltzTraP2 26.3.1", "known_error": "In our tests on 28 metals, its plasma frequencies missed the measured ones by 13% in the median and were mostly too high, most of all in the magnets Fe and FeSn, at 1.7 and 2.6 times the measured."}, "notes": ["BoltzTraP2 interpolated the bands from 366 irreducible k-points. The sums over the Fermi surface are at 300 K, without spin–orbit coupling. The plasma frequency is Drude's, unscreened. All electrons are taken to have one mean free path λ, which isn't calculated. Correlations that make electrons heavier are left out.", "These are the figures of the magnetic order that is given, and can change much with that order."], "values": {"plasma_frequency_eV": 3.29, "rms_fermi_velocity_1e5_m_per_s": 6.25, "resistivity_times_mean_free_path_1e-16_ohm_m2": 33.6, "lowest_plasma_frequency_eV": 1.44, "highest_plasma_frequency_eV": 3.9, "resistivity_times_mean_free_path_along_best_axis_1e-16_ohm_m2": 24.3, "resistivity_times_mean_free_path_along_worst_axis_1e-16_ohm_m2": 144}, "structure": {"origin_choice": 2, "cell": {"a": 4.342, "c": 10.851}, "sites": [["Y", "2c", 0.25, 0.25, 0.2846], ["Mg", "2a", 0.75, 0.25, 0], ["Sb", "2b", 0.75, 0.25, 0.5], ["Sb", "2c", 0.25, 0.25, 0.8201]], "relaxed_in": "r²SCAN+rVV10", "starting_structure": "a calculated one from the Alexandria database"}, "ground_state": {"method": "r²SCAN+rVV10", "program": "dft", "energy_above_hull_meV_per_atom": 122, "magnetic_order": "antiferromagnetic"}, "notes_on_the_results": {"notes": ["The plasma frequency is 3.90 eV in the ab plane and 1.44 along c, with a root mean square of 3.29. On their own k-mesh, these sums have 0.27 states per eV and atom at the Fermi level.", "The resistivity times λ is 24.3 × 10⁻¹⁶ Ω m² in the ab plane and 144 along c, with a harmonic mean of 33.6.", "The remaining notes are on the crystal's structure and ground state.", "Each spin is spread over several atoms or lies between them. The spin density's absolute value adds up to 0.52 μB per formula unit, and the moments within atomic spheres, without their signs, to 0.18. The state that counts as parallel spins has a net moment of 0.49 μB per formula unit. DFT often gives a metal weak moments that the real one lacks, so this one's may not be real."]}, "run_times": {"this_property": ["r²SCAN+rVV10 single point with band energies, 2 runs (16 atoms, 256 k-points, spin-polarised): 4.1 min (bands at 40 k-points) and 4.8 min (bands at 63 k-points) on 4 vCPUs (Intel Xeon).", "r²SCAN+rVV10 single point with band energies, 5 runs (16 atoms, 256 k-points, spin-polarised): from 51 s (bands at 144 k-points) to 3.9 min (bands at 320 k-points) on 16 vCPUs (Intel Xeon), summing to 11 min.", "BoltzTraP2, band interpolation and Boltzmann transport, 4 runs (16 atoms): from 7 s (12 bands, 40 irreducible k-points) to 10 s (12 bands, 366 irreducible k-points) on 4 vCPUs (AMD EPYC), summing to 35 s.", "Together these used 3.5 vCPU-hours."]}}